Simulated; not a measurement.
{"formula": "Ba4WN4Cl2", "space_group": "P2_1/m", "property": "surface energy and band edges", "of": {"face": "(1 0 0)", "termination": "Ba, with N at 0.43 Å beneath it as cut"}, "method": {"name": "r²SCAN+rVV10 on a slab, with HSE06 for the band edges that are marked so", "program": "dft", "known_error": "In our tests on ten faces, ionisation energies were on average 0.4 eV off in HSE06 and 0.8 in r²SCAN, and up to 1.1 and 1.7 too low (MgO), and seven faces' affinities 0.3 and 0.4 eV off on average, and up to 0.9 and 1.2; the surface energy is untested."}, "notes": ["The band edges are the crystal's own, and leave out the face's states in the gap.", "The cut breaks 9.1 Ba–N (2.74 to 3.15 Å) and 3.0 Ba–Cl (3.21 Å) bonds per nm², besides 3.0 Ba–N (3.43 Å) contacts, for the two new faces together.", "The slab is bare and stoichiometric. A learned potential (PET-OMat) chose its cut and starting positions, from which r²SCAN+rVV10 relaxed it, with its middle held. A reconstruction may have been missed.", "The values leave out spin–orbit coupling.", "The remaining notes are on the crystal's structure and ground state.", "The gap in r²SCAN+rVV10 is typically 20 to 30% too narrow, by our tests."], "caution": "Some of these results are doubtful; see the notes after them.", "values": {"surface_energy_J_per_m2": 0.56, "ionisation_energy_eV": 3.11, "electron_affinity_eV": 0.47, "ionisation_energy_hse06_eV": 3.49, "electron_affinity_hse06_eV": 0.18, "gap_at_face_eV": 2.35, "empty_surface_states_below_conduction_bottom_eV": 0.3, "tensile_surface_stress_averaged_over_directions_N_per_m": 0.5, "outer_atoms_move_out_from_slab_middle_A": {"Ba": -0.17}}, "structure": {"cell": {"a": 8.435, "b": 6.151, "c": 10.679, "beta": 100.16}, "sites": [["Ba", "2e", -0.0021, 0.25, 0.3682], ["Ba", "2e", 0.2891, 0.25, 0.7105], ["Ba", "2e", 0.4411, 0.25, 0.3798], ["Ba", "2e", 0.8126, 0.25, 0.913], ["W", "2e", 0.7759, 0.25, 0.6007], ["N", "2e", 0.6109, 0.25, 0.6966], ["N", "2e", 0.9674, 0.25, 0.7171], ["N", "4f", 0.2398, 0.5026, 0.5028], ["Cl", "2e", 0.1614, 0.25, 0.1026], ["Cl", "2e", 0.6584, 0.25, 0.1613]], "relaxed_in": "r²SCAN+rVV10", "starting_structure": "a calculated one from the Materials Project", "slab": {"atoms": 66, "thickness_A": 24.9, "surface_cell": {"a": 6.15, "b": 10.68, "gamma": 90.0}}}, "ground_state": {"method": "r²SCAN+rVV10", "program": "dft", "energy_above_hull_meV_per_atom": 0, "magnetic_order": "none"}, "notes_on_the_results": {"notes": ["The lowest of the face's empty states lies only 0.77 eV under the vacuum level, and so may reach well outside the face.", "Another cut of this face gives 0.61 J/m²."]}, "run_times": {"this_property": ["The learned potential PET-OMat, first guess at the structure, which DFT may not use (22 atoms): 9 s on 4 vCPUs (AMD EPYC).", "The learned potential PET-OMat, screening and relaxations of candidate slabs, 3 runs (at most 128 atoms): from 98 s (1 face) to 10 min (14 faces) on 16 vCPUs (AMD EPYC), summing to 14 min.", "r²SCAN+rVV10 relaxation in a fixed cell, 9 runs (6 k-points, cell with vacuum): from 21 s (22 atoms, 6 steps) to 50 s (44 atoms, 7 steps) on 16 vCPUs, summing to 5.7 min.", "r²SCAN+rVV10 single point, 13 runs: from 10 s (22 atoms, 12 k-points, cell with vacuum) to 48 s (66 atoms, 8 k-points, cell with vacuum) on 16 vCPUs, summing to 4.8 min.", "r²SCAN+rVV10 single point, 3 runs: from 18 s (22 atoms, 4 k-points, cell with vacuum) to 45 s (44 atoms, 2 k-points, cell with vacuum) on 4 vCPUs, summing to 82 s.", "r²SCAN+rVV10 single point with band energies, 4 runs (cell with vacuum): from 40 s (44 atoms, 12 k-points, bands at 16 k-points) to 86 s (66 atoms, 8 k-points, bands at 14 k-points) on 16 vCPUs (AMD EPYC), summing to 4.4 min.", "r²SCAN+rVV10 single point with band energies, 2 runs (22 atoms, 18 k-points, bands at 1 k-point): 18 to 19 s each on 4 vCPUs (AMD EPYC).", "HSE06 single point with band energies (22 atoms, 18 k-points, bands at 1 k-point): 18 s on 16 vCPUs (AMD EPYC).", "HSE06 single point, 4 runs (cell with vacuum): from 34 s (22 atoms, 4 k-points) to 68 s (44 atoms, 4 k-points) on 16 vCPUs (AMD EPYC), summing to 3.3 min.", "Together these used 8.9 vCPU-hours.", "These runs were for 5 cuts of its faces together."]}}